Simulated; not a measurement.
{"formula": "FeSO4·4H2O", "space_group": "P2_1/c", "property": "magnetic ground state among collinear orders", "method": {"name": "r²SCAN+U+rVV10 (U = 2.5 eV on Fe)", "program": "dft", "known_error": "On oxides and halides with a U in our tests, it told rightly whether a magnet has a net moment or is an antiferromagnet in 158 of 184, missed measured ordered moments by 0.3 μB on average, and gave an order to 10 of 11 that really have none. Its competing phases and elements may have used any of our builds. Put on one zero, their energies agreed within 0.13 meV per atom in nine of ten, but about one magnetic run in fifty ended in another state."}, "notes": ["The moments are spins alone, and a site's is that within a sphere whose radius is about 0.4 of its atom's shortest bond.", "In our tests on oxides, the gap in r²SCAN with a U missed measured ones by 0.5 eV on average, and was about as often too wide as too narrow."], "caution": "Some of these results are doubtful; see the notes after them.", "structure": {"cell": {"a": 5.855, "b": 13.439, "c": 9.88, "beta": 127.1}, "sites": [["Fe", "4e", 0.1497, 0.1019, 0.2201], ["H", "4e", 0.0377, 0.7635, 0.2133], ["H", "4e", 0.132, 0.5154, 0.1695], ["H", "4e", 0.097, 0.0879, 0.4756], ["H", "4e", 0.1346, 0.193, 0.7233], ["H", "4e", 0.3361, 0.6808, 0.0447], ["H", "4e", 0.3708, 0.0876, 0.042], ["H", "4e", 0.3587, 0.5971, 0.9408], ["H", "4e", 0.4865, 0.1833, 0.1557], ["S", "4e", 0.3767, 0.6118, 0.6768], ["O", "4e", -0.0177, 0.075, 0.3541], ["O", "4e", 0.0273, 0.2491, 0.2181], ["O", "4e", 0.2427, 0.5535, 0.7405], ["O", "4e", 0.2724, 0.5745, 0.5072], ["O", "4e", 0.3067, 0.7176, 0.6708], ["O", "4e", 0.3194, 0.1407, 0.0853], ["O", "4e", 0.3067, 0.098, 0.7054], ["O", "4e", 0.4287, 0.6182, 0.0547]], "relaxed_in": "r²SCAN+U+rVV10 (U = 2.5 eV on Fe)", "starting_structure": "a measured one from the Crystallography Open Database"}, "values": {"magnetic_order": "antiferromagnetic", "kind_of_order_is_decided_in_this_method": false, "net_moment_μB_per_formula_unit": 0.0, "site_moments_μB": {"Fe": [3.51, -3.51]}, "list_of_orders": [{"order": "spins opposed in all of the Fe–Fe pairs at 4.51 Å, none at 5.25 Å and all at 6.30 Å", "energy_meV_per_magnetic_atom": -0.2}, {"order": "the ground state's order (spins opposed in all of the Fe–Fe pairs at 4.51 Å, all at 5.25 Å and all at 6.30 Å)", "energy_meV_per_magnetic_atom": -0.2}, {"order": "spins opposed in none of the Fe–Fe pairs at 4.51 Å, all at 5.25 Å and all at 6.30 Å", "energy_meV_per_magnetic_atom": -0.2}, {"order": "spins opposed in none of the Fe–Fe pairs at 4.51 Å, none at 5.25 Å and all at 6.30 Å", "energy_meV_per_magnetic_atom": -0.1}, {"order": "parallel spins", "energy_meV_per_magnetic_atom": 0}]}, "ground_state": {"method": "r²SCAN+U+rVV10", "program": "dft", "energy_above_hull_meV_per_atom": 0}, "notes_on_the_results": {"notes": ["By their coarse meshes of k-points, the list's energies can be several meV off.", "The lowest orders that were compared lie within 1 meV per magnetic atom of each other, so in this method the crystal would order only below about 10 K, if at all, unless other pairs of spins couple more strongly.", "The magnetic order is undecided, since the lowest states are too close to rank with confidence. One of them has a net moment of 2.0 μB per formula unit, and the values are for another. Spins are opposed in all of the Fe–Fe pairs at 4.51 Å and in all at 5.25 Å. The spins form alternating (001) layers, 3.9 Å apart.", "This is the lowest state found from 14 collinear starts. The list's distances and energies, per Fe, are from rougher runs with fewer k-points, on the structure relaxed from parallel spins. With the full k-points, and relaxed only where that promised a gain, this state lies 0.2 meV per Fe below parallel spins. Relaxing this order promised next to no gain, so its structure is the one to which the parallel start relaxed. The list leaves out further states, from −0.1 up.", "The electrons with a U may settle in several states, and this is the lowest that a search found in this cell."]}}